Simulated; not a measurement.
{"formula": "Sr2Si2Se5", "space_group": "P2_1/c", "property": "point defect", "of": {"defect": "interstitial H"}, "method": {"name": "r²SCAN+rVV10 supercell at one k-point, searched from several starting structures in PBEsol, corrected for its size, and set against HSE06's band edges", "program": "VASP 6.6.1, with our DFT code for the band edges and the permittivity, and pydefect 0.10.1 for the correction", "known_error": "Hydrogen's levels were 0.07 eV from measured ones on average in eight semiconductors; formation energies were 0.5 eV off for Schottky and Frenkel pairs, nearly all in halides, and a like calculation of neutral oxygen vacancies was 0.8 eV off."}, "notes": ["Charges from +1 to −1 were calculated, in a supercell of 72 atoms whose images lie 12.0 Å apart. There, at one mean-value k-point, away from Γ, VASP relaxed 13 defect structures with PBEsol, and then, with r²SCAN+rVV10, the best at each charge that the defect held. A relaxation stops, often at its first step in the second functional, once it is predicted to gain under 4 meV more in the first or 8 meV in the second, and that gain is counted. One that runs out of steps may have up to 50 meV left. The size correction (after Kumagai and Oba) uses a static permittivity of 10.3 to 12.6 by axis.", "H₂ is taken as no richer than at 1000 K and 1 bar, and all else is at 0 K.", "Only its likeliest places were calculated, so a lower one may have been missed. Only the nearest neighbours are listed, so longer bonds may be left out. HSE06 often makes so wide a gap too narrow, by a few tenths of an eV or, in the widest, by over 2 eV, so levels may lie further from one edge or both than is given, and one just inside the true gap may be missed. The edges' error also passes into the formation energies of charged states, and of those with a shallow or localised carrier.", "The remaining notes are on the crystal's structure and ground state.", "The gap in r²SCAN+rVV10 is typically 20 to 30% too narrow, by our tests."], "caution": "Some of these results are doubtful; see the notes after them.", "values": {"host_band_gap_eV": 2.85, "stable_charges": [1, -1], "further_charges_may_be_stable": true, "transition_levels": [{"charges": "+1/-1", "above_valence_band_eV": 1.4, "below_conduction_band_eV": 1.45}], "formation_energy_with_fermi_level_at_valence_band_top_eV": {"+1": 0.34, "-1": 3.14}, "formation_energy_with_fermi_level_in_mid_gap_eV": 1.71, "growth_for_these_energies": {"favours_the_defect": "most", "chemical_potentials_from_elements_at_0_K_eV": {"H": -0.71}, "in_equilibrium_with": ["H₂ gas at 1000 K and 1 bar"]}}, "structure": {"cell": {"a": 8.367, "b": 12.18, "c": 12.033, "beta": 130.97}, "sites": [["Sr", "4e", 0.0165, 0.1614, 0.4681], ["Sr", "4e", 0.4546, 0.6987, 0.521], ["Si", "4e", 0.161, 0.0507, 0.1583], ["Si", "4e", 0.49, 0.0174, 0.6911], ["Se", "4e", 0.0735, 0.2001, 0.2193], ["Se", "4e", 0.0937, 0.0845, 0.9386], ["Se", "4e", 0.2602, 0.5557, 0.9646], ["Se", "4e", 0.3311, 0.5086, 0.2872], ["Se", "4e", 0.4732, 0.7055, 0.7935]], "relaxed_in": "r²SCAN+rVV10", "starting_structure": "a guess, made by putting other elements into another crystal's structure, and relaxing or resizing it with learned potentials"}, "ground_state": {"method": "r²SCAN+rVV10", "program": "our DFT code", "energy_above_hull_meV_per_atom": 0, "magnetic_order": "none"}, "notes_on_the_results": {"notes": ["Aligned by the mean electrostatic potential, HSE06's valence-band top lies 0.31 eV below r²SCAN+rVV10's, and its conduction-band bottom 0.19 eV above r²SCAN+rVV10's, whose gap is 2.35 eV with the supercell's settings. Unless it is said below, a deep level stays put while those edges move, so its depth changes by that edge's shift.", "The level (+1/−1) is where those two charges cross, but the charge 0 may be stable between them, since the search for a trapped hole found only one that has at most a quarter of its orbital on any one atom, and whose depth this method can't give. Such a carrier can still be a small polaron that one atom shares with its neighbours. By r²SCAN or r²SCAN+rVV10, with the self-interaction taken out, most that we examined had over two thirds of their orbital on seven atoms. The charge of +1 may not be stable at all, since the state at a charge of 0 may lie lower.", "At a charge of +1, it has 1 Se at 1.51 Å. At a charge of −1, it has 1 Si at 1.53 Å.", "These further numbers aren't settled. A state at a charge of 0 isn't counted, since a carrier might trap itself more deeply. If it is counted, then by r²SCAN+rVV10's own states, at +1, 0 and −1, the metastable (0/−1) lies 0.76 eV above the valence-band top. At a charge of 0 the search for a trapped hole found one that is bound by 0.82 eV, but only 19% of it lies on its leading atom. The distortion that traps the hole costs 0.57 eV, so that its light would peak at 1.45 eV."]}, "run_times": {"this_property": ["Our DFT code, r²SCAN single point (36 atoms, 12 k-points): 27 s on 4 vCPUs (AMD EPYC).", "Our DFT code, r²SCAN single point (36 atoms, 54 k-points): 24 s on 16 vCPUs (AMD EPYC).", "Our DFT code, r²SCAN single point with band energies, 4 runs (36 atoms): from 17 s (12 k-points, bands at 15 k-points) to 50 s (12 k-points, bands at 55 k-points) on 16 vCPUs, summing to 2.3 min.", "Our DFT code, HSE06 single point with band energies (36 atoms, 8 k-points, bands at 6 k-points): 12 min on 32 vCPUs (Intel Xeon).", "Our DFT code, r²SCAN DFPT Γ-point phonons, permittivity and Born charges with their ground state (36 atoms, 24 k-points, further k-points of its own for the field's response): 7.5 min on 16 vCPUs (Intel Xeon).", "pydefect, finite-size charge corrections, 40 runs: 2 to 4 s each on 4 vCPUs, summing to 97 s.", "Its runs, timed or not, include those on the perfect crystal, and any on an element, but not those behind its hull of competing phases."]}}